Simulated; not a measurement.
{"formula": "Bi3MoO7", "space_group": "C2", "property": "altermagnetism and spin splitting", "method": {"name": "r²SCAN+U (U = 2.7 eV on Mo)", "program": "dft", "known_error": "Its classing of a given order agreed with a second analysis for all 137 antiferromagnets in our tests, so it is as sure as the calculated order and structure."}, "notes": ["The values leave out spin–orbit coupling.", "The remaining notes are on the crystal's structure and ground state.", "The gap in r²SCAN+U may be too narrow, but a U on Mo or W can also open a gap in a crystal that is really a metal.", "r²SCAN+U can choose the wrong magnetic order, or give one to a crystal that really has none.", "A U can give moments to a compound with one d electron that really has none, as it does the metal SrVO₃, and VO₂, whose ions really pair.", "With a U, an order of the d orbitals can distort a crystal far more than it really does."], "caution": "The crystal's structure or ground state is in some doubt; see the notes after the results.", "values": {"is_altermagnet": false, "largest_spin_moment_within_a_sphere_μB": 0.48, "best_other_order_less_best_altermagnet_meV_per_magnetic_atom": -25}, "structure": {"cell": {"a": 7.772, "b": 11.032, "c": 7.622, "beta": 90.99}, "sites": [["Bi", "4c", 0.0493, 0, 0.2486], ["Bi", "4c", 0.2315, 0.2634, 0.0232], ["Bi", "4c", 0.2387, 0.7425, 0.4916], ["Mo", "4c", 0.0058, 0.492, 0.2511], ["O", "2a", 0, 0.1528, 0], ["O", "2a", 0, 0.4195, 0], ["O", "2a", 0, 0.8916, 0], ["O", "2b", 0, 0.1604, 0.5], ["O", "2b", 0, 0.5274, 0.5], ["O", "2b", 0, 0.8765, 0.5], ["O", "4c", 0.1532, 0.6078, 0.1944], ["O", "4c", 0.1654, 0.354, 0.2905], ["O", "4c", 0.2035, 0.6088, 0.7796], ["O", "4c", 0.2082, 0.377, 0.7212]], "relaxed_in": "r²SCAN+U (U = 2.7 eV on Mo)", "starting_structure": "a calculated one from the Alexandria database"}, "ground_state": {"method": "r²SCAN+U", "program": "dft", "energy_above_hull_meV_per_atom": 31, "magnetic_order": "antiferromagnetic"}, "notes_on_the_results": {"notes": ["In the calculated order, spins are parallel out to 3.80 Å, and opposed in all of the Mo–Mo pairs at 3.83 Å. The real crystal's pattern can be another.", "It isn't an altermagnet, since a translation takes one spin's atoms to the other's, which makes the two spins' bands the same at every k-point. Of the orders that were searched, the best altermagnet lies 25 meV per Mo higher. That compares the best order of each sort on the structure and k-points of the search's rougher runs, and so leaves out what each gains by relaxing.", "The remaining notes are on the crystal's structure and ground state.", "The crystal's relaxation began in space group C222_1 with 22 atoms in the primitive cell, and didn't keep that symmetry.", "Started from a learned potential's guess instead, DFT relaxes the crystal into another form, with space group P1 and 14.87 Å³ per atom, which is 3 meV per atom lower."]}}